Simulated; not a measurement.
{"material": "Hf0.5Zr0.5O2 with Ce on 6.25% of the cation sites, stress-free", "wanted": "its permittivity, stiffness and piezoelectric constants", "series": ["Hf0.5Zr0.5O2 with 2 X on cation sites, in a cell of 32 formula units, stress-free: the element X changes", "Hf0.5Zr0.5O2 with n Ce on cation sites, in a cell of 32 formula units, stress-free: the number n changes", "Fluorite oxides with 2 Ce on cation sites, in a cell of 32 formula units, stress-free: the host changes"], "method": "Plane-wave PAW DFT in our DFT code, at 0 K, in a neutral periodic cell of 32 formula units, Hf15Zr15Ce2O64, with a smooth cutoff centred at 570 eV (510 in HSE06). Structures were searched with the learned potential PET-MAD, and relaxed on the forces of r²SCAN+rVV10. The cations are in one fixed quasi-random arrangement. The search for the tetragonal phase leans against forms in which Hf and Zr lose their eighth bond, so such a form can lie lower. The cell's edges are relaxed and its angles held, but for the monoclinic one. Values in r²SCAN, PBEsol, LDA and HSE06 are each relaxed again in that functional, on its own lattice. Gaps are between the last filled and the first empty level on four k-points that include Γ, after a search for lower electronic states. Optical permittivities and Born charges are by perturbation theory, on k-points that our DFT code refines. The ions' harmonic response, the stiffness and the Berry phases are by finite differences on the k-point (¼, ¼, ¼), and in HSE06 on those four points.", "definitions": "Permittivities are relative and at fixed strain, stiffnesses are at fixed field, and piezoelectric constants are the proper ones. All are those of one domain, with no part from moving walls, hopping defects or a change of phase. Axes 1, 2 and 3 are x, y and z, which lie along or near each cell's a, b and c. In the polar phase a is the long axis, and c points along the polarisation as counted from the fluorite structure. The tetragonal phase has a cell like the fluorite's, and its fourfold axis is that of its largest shift, which is usually a. d33f is along c, with the plane across it clamped. A mean is a third of the trace. The effective polar frequency is that at which one vibration with all the Born charges' strength would give the ions' part of the permittivity. The shifts are means along axis 3, for a field or a strain along it, and linearity is tested only there. Coordinations are Hoppe's effective ones.", "known_errors": ["Mean errors of r²SCAN+rVV10 against measurements at room temperature, with marks that were set beforehand: monoclinic and polar fluorites' static permittivity, 17% on 4 values (mark 25%); bulk yttria-stabilised zirconia's static permittivity, 21% on 4 values (mark 20%) and 44% on 1 change with doping, which misses; doped tetragonal and cubic films' static permittivity, 41% on 6 values (mark 25%), which misses; yttria-stabilised zirconia's optical permittivity, 9% on 1 value (mark 10%).", "For HfO2 and its alloys alone, the sizes were off by these amounts: static permittivity −31 to +145% (8 values).", "For ZrO2 and its alloys alone, the sizes were off by these amounts: static permittivity −11 to +27% (6 values); optical permittivity +9% (1 value).", "Laboratories differ by up to about half on these permittivities. Stiffnesses, piezoelectric constants, strained films and uncompensated vacancies weren't checked against measurements.", "Against denser k-meshes, in one or two doped cells, the semilocal permittivities, stiffnesses and e33 moved by 0.2% at most, and the shears' e by under 2%, but the one k-point splits tetragonal HfO2's two equal principal values by up to 6%.", "In 16 polar cells VASP, along our DFT code's patterns of shifts, differed on average by 2.9% in the ions' part of ε33, 3.7% in e33 and 0.6% in C33.", "In 3 doped hafnias, the standard deviation between two or three quasi-random arrangements was 0 to 2% in the monoclinic phase's mean static permittivity, 1 to 5% in the polar one's, 18 to 39% in the tetragonal one's and 7 to 43% in e33.", "In 5 doped zirconias, the standard deviation between two or three quasi-random arrangements was 0 to 1% in the monoclinic phase's mean static permittivity, 1 to 10% in the polar one's, 2 to 7% in the tetragonal one's and 3 to 32% in e33."], "doubts": ["Some of these results are doubtful; see the notes after them."], "phases": {"polar orthorhombic (Pca2₁)": {"mean_static_permittivity": {"r²SCAN+rVV10": 24.1, "r²SCAN": 24.9, "PBEsol": 25.5, "LDA": 24.0, "HSE06": 23.9}, "static_permittivity_11_22_33": {"r²SCAN+rVV10": [21.0, 25.8, 25.5], "r²SCAN": [21.5, 26.8, 26.3], "PBEsol": [22.3, 27.8, 26.5], "LDA": [21.1, 26.1, 24.9], "HSE06": [20.5, 25.6, 25.5]}, "mean_optical_permittivity": {"r²SCAN+rVV10": 5.03, "r²SCAN": 5.01, "PBEsol": 5.5, "LDA": 5.5, "HSE06": 4.62}, "e33_C_per_m2": {"r²SCAN+rVV10": -1.61, "r²SCAN": -1.44, "PBEsol": -1.52, "LDA": -1.71, "HSE06": -1.4}, "e31_C_per_m2": {"r²SCAN+rVV10": -1.58, "r²SCAN": -1.84, "PBEsol": -1.49, "LDA": -1.17, "HSE06": -1.91}, "e32_C_per_m2": {"r²SCAN+rVV10": -1.68, "r²SCAN": -1.67, "PBEsol": -1.59, "LDA": -1.54, "HSE06": -1.62}, "e15_C_per_m2": {"r²SCAN+rVV10": -0.21, "r²SCAN": -0.26, "PBEsol": -0.2, "LDA": -0.12, "HSE06": -0.29}, "e24_C_per_m2": {"r²SCAN+rVV10": 0.68, "r²SCAN": 0.67, "PBEsol": 0.72, "LDA": 0.75, "HSE06": 0.59}, "d33_pm_per_V": {"r²SCAN+rVV10": -2.7, "r²SCAN": -2.0, "PBEsol": -2.6, "LDA": -3.4, "HSE06": -1.8}, "d31_pm_per_V": {"r²SCAN+rVV10": -2.3, "r²SCAN": -3.6, "PBEsol": -2.2, "LDA": -0.8, "HSE06": -4.1}, "d32_pm_per_V": {"r²SCAN+rVV10": -2.5, "r²SCAN": -2.3, "PBEsol": -2.4, "LDA": -2.3, "HSE06": -2.0}, "d15_pm_per_V": {"r²SCAN+rVV10": -2.3, "r²SCAN": -3.2, "PBEsol": -2.4, "LDA": -1.3, "HSE06": -3.6}, "d24_pm_per_V": {"r²SCAN+rVV10": 7.6, "r²SCAN": 7.7, "PBEsol": 8.7, "LDA": 8.5, "HSE06": 6.5}, "d33f_pm_per_V": {"r²SCAN+rVV10": -4.28, "r²SCAN": -3.78, "PBEsol": -4.15, "LDA": -4.54, "HSE06": -3.54}, "C11_C22_C33_GPa": {"r²SCAN+rVV10": [379, 394, 381], "r²SCAN": [357, 393, 385], "PBEsol": [365, 380, 369], "LDA": [402, 399, 381], "HSE06": [353, 406, 399]}, "C23_C13_C12_GPa": {"r²SCAN+rVV10": [132, 116, 152], "r²SCAN": [131, 108, 141], "PBEsol": [130, 117, 149], "LDA": [139, 134, 168], "HSE06": [134, 105, 139]}, "C44_C55_C66_GPa": {"r²SCAN+rVV10": [90, 89, 126], "r²SCAN": [88, 83, 121], "PBEsol": [83, 83, 120], "LDA": [88, 92, 129], "HSE06": [91, 82, 121]}, "Hill_bulk_and_shear_moduli_GPa": {"r²SCAN+rVV10": [217, 110], "r²SCAN": [210, 107], "PBEsol": [212, 103], "LDA": [229, 110], "HSE06": [212, 109]}, "gap_eV": {"r²SCAN+rVV10": 2.38, "r²SCAN": 2.34, "PBEsol": 2.09, "LDA": 2.16, "HSE06": 4.11}, "lattice_constants_A": {"r²SCAN+rVV10": [5.27, 5.067, 5.091], "r²SCAN": [5.286, 5.078, 5.106], "PBEsol": [5.26, 5.061, 5.084], "LDA": [5.215, 5.025, 5.042], "HSE06": [5.276, 5.071, 5.098]}, "what_explains_them_in_r²SCAN+rVV10": {"volume_per_cation_site_A3": 33.99, "density_g_per_cm3": 8.169, "by_element": {"Ce": {"coordination": 6.7, "bond_A": 2.263, "bader_charge_e": 2.41, "mean_born_charge_e": 5.5, "shift_against_O_pm_per_MV_per_cm": 1.08, "shift_against_O_pm_per_percent_of_strain": -1.81}, "Hf": {"coordination": 6.8, "bond_A": 2.136, "bader_charge_e": 2.73, "mean_born_charge_e": 5.28, "shift_against_O_pm_per_MV_per_cm": 0.79, "shift_against_O_pm_per_percent_of_strain": -1.09}, "Zr": {"coordination": 6.7, "bond_A": 2.147, "bader_charge_e": 2.69, "mean_born_charge_e": 5.36, "shift_against_O_pm_per_MV_per_cm": 0.84, "shift_against_O_pm_per_percent_of_strain": -1.15}, "O": {"coordination": 3.4, "bond_A": 2.145, "bader_charge_e": -1.35, "mean_born_charge_e": -2.67}}, "largest_shear_stress_that_the_held_shape_leaves_GPa": 0.6, "anions'_mean_polar_shift_A": 0.28, "effective_polar_frequency_per_cm": 301, "ions'_part_of_the_permittivity_33": {"linear": 20.5, "between fields of ±1 MV/cm": 20.5}, "with_the_ions_clamped": {"e33_C_per_m2": 0.64, "C33_GPa": 430}, "ions'_part_of_e33_C_per_m2": {"linear": -2.25, "between strains of ±0.5%": -2.25}}}, "tetragonal (P4₂/nmc)": {"mean_static_permittivity": {"r²SCAN+rVV10": 58.6, "r²SCAN": 77.8, "PBEsol": 60.6, "LDA": 43.9, "HSE06": 63.7}, "static_permittivity's_principal_values": {"r²SCAN+rVV10": [19.1, 74.9, 81.8], "r²SCAN": [19.0, 101.2, 113.1], "PBEsol": [20.6, 76.7, 84.4], "LDA": [21.3, 51.6, 58.7], "HSE06": [19.1, 84.4, 87.7]}, "mean_optical_permittivity": {"r²SCAN+rVV10": 5.08, "r²SCAN": 5.05, "PBEsol": 5.56, "LDA": 5.59, "HSE06": 4.67}, "Hill_bulk_and_shear_moduli_GPa": {"r²SCAN+rVV10": [197, 72]}, "gap_eV": {"r²SCAN+rVV10": 2.75, "r²SCAN": 2.69, "PBEsol": 2.45, "LDA": 2.53, "HSE06": 4.39}, "lattice_constants_A": {"r²SCAN+rVV10": [5.205, 5.085, 5.09], "r²SCAN": [5.232, 5.097, 5.101], "PBEsol": [5.186, 5.077, 5.082], "LDA": [5.118, 5.037, 5.044], "HSE06": [5.212, 5.087, 5.09]}, "share_of_Hf_and_Zr_with_eight_bonds_of_those_that_vacancies_allow": {"r²SCAN+rVV10": 1.0, "r²SCAN": 1.0, "PBEsol": 1.0, "LDA": 1.0, "HSE06": 1.0}, "what_explains_them_in_r²SCAN+rVV10": {"volume_per_cation_site_A3": 33.68, "density_g_per_cm3": 8.243, "by_element": {"Ce": {"coordination": 7.6, "bond_A": 2.292, "bader_charge_e": 2.42, "mean_born_charge_e": 5.37, "shift_against_O_pm_per_MV_per_cm": 1.81}, "Hf": {"coordination": 6.6, "bond_A": 2.141, "bader_charge_e": 2.74, "mean_born_charge_e": 5.35, "shift_against_O_pm_per_MV_per_cm": 3.14}, "Zr": {"coordination": 6.8, "bond_A": 2.159, "bader_charge_e": 2.7, "mean_born_charge_e": 5.44, "shift_against_O_pm_per_MV_per_cm": 2.72}, "O": {"coordination": 3.3, "bond_A": 2.158, "bader_charge_e": -1.35, "mean_born_charge_e": -2.7}}, "anions'_mean_tetragonal_shift_along_a_b_c_A": [0.25, 0.0, 0.04], "effective_polar_frequency_per_cm": 181, "ions'_part_of_the_permittivity_33": {"linear": 71.4, "between fields of ±1 MV/cm": 70.9}}}, "monoclinic (P2₁/c)": {"mean_static_permittivity": {"r²SCAN+rVV10": 19.4, "r²SCAN": 19.8, "PBEsol": 20.3, "LDA": 19.3, "HSE06": 18.9}, "static_permittivity's_principal_values": {"r²SCAN+rVV10": [16.1, 20.2, 21.9], "r²SCAN": [16.5, 20.4, 22.3], "PBEsol": [16.9, 20.9, 23.1], "LDA": [16.0, 19.9, 22.0], "HSE06": [16.1, 19.4, 21.2]}, "mean_optical_permittivity": {"r²SCAN+rVV10": 4.86, "r²SCAN": 4.82, "PBEsol": 5.27, "LDA": 5.29, "HSE06": 4.45}, "Hill_bulk_and_shear_moduli_GPa": {"r²SCAN+rVV10": [169, 92]}, "gap_eV": {"r²SCAN+rVV10": 2.47, "r²SCAN": 2.41, "PBEsol": 2.18, "LDA": 2.25, "HSE06": 4.19}, "lattice_constants_A": {"r²SCAN+rVV10": [5.299, 5.138, 5.23], "r²SCAN": [5.341, 5.163, 5.222], "PBEsol": [5.309, 5.142, 5.213], "LDA": [5.252, 5.097, 5.181], "HSE06": [5.341, 5.166, 5.202]}, "what_explains_them_in_r²SCAN+rVV10": {"angles_deg": [90.0, 90.0, 99.0], "volume_per_cation_site_A3": 35.16, "density_g_per_cm3": 7.897, "by_element": {"Ce": {"coordination": 6.7, "bond_A": 2.25, "bader_charge_e": 2.41, "mean_born_charge_e": 5.49, "shift_against_O_pm_per_MV_per_cm": 0.59}, "Hf": {"coordination": 6.7, "bond_A": 2.131, "bader_charge_e": 2.72, "mean_born_charge_e": 5.22, "shift_against_O_pm_per_MV_per_cm": 0.54}, "Zr": {"coordination": 6.7, "bond_A": 2.144, "bader_charge_e": 2.68, "mean_born_charge_e": 5.28, "shift_against_O_pm_per_MV_per_cm": 0.57}, "O": {"coordination": 3.4, "bond_A": 2.143, "bader_charge_e": -1.34, "mean_born_charge_e": -2.63}}, "effective_polar_frequency_per_cm": 339, "ions'_part_of_the_permittivity_33": {"linear": 15.2, "between fields of ±1 MV/cm": 15.2}}}}, "changes": {"from": "Hf0.5Zr0.5O2, stress-free", "the polar phase's mean static permittivity": {"r²SCAN+rVV10": 1.2, "r²SCAN": 1.3, "PBEsol": 1.3, "LDA": 1.3, "HSE06": 1.2, "methods_agree_on_the_sign": "yes"}, "the polar phase's e33, in C/m²": {"r²SCAN+rVV10": -0.09, "r²SCAN": -0.07, "PBEsol": -0.08, "LDA": -0.1, "HSE06": -0.05, "methods_agree_on_the_sign": "yes"}, "the polar phase's d33 with its plane clamped, in pm/V": {"r²SCAN+rVV10": -0.4, "r²SCAN": -0.3, "PBEsol": -0.33, "LDA": -0.38, "HSE06": -0.22, "methods_agree_on_the_sign": "yes"}, "the tetragonal phase's mean static permittivity": {"r²SCAN+rVV10": -1.6, "r²SCAN": 0.5, "PBEsol": -2.8, "LDA": -2.3, "HSE06": 0.8, "methods_agree_on_the_sign": "no"}, "the monoclinic phase's mean static permittivity": {"r²SCAN+rVV10": 0.9, "r²SCAN": 1.0, "PBEsol": 0.9, "LDA": 0.8, "HSE06": 0.8, "methods_agree_on_the_sign": "yes"}}, "r²SCAN+rVV10_structure_of_the_polar_phase": {"cell_A": [[10.541, 0.0, 0.0], [0.0, 10.133, 0.0], [0.0, 0.0, 10.182]], "fractional_positions": {"Ce": "0.9898 0.9989 0.9946; 0.7594 0.4972 0.7454", "Hf": "0.9845 0.9898 0.5003; 0.0176 0.7580 0.2493; 0.9860 0.4902 0.4962; 0.0165 0.2614 0.7481; 0.7338 0.7597 0.4975; 0.7331 0.2544 0.4969; 0.5144 0.7600 0.7525; 0.5155 0.7581 0.2495; 0.4836 0.4919 0.0014; 0.4837 0.4895 0.5003; 0.5135 0.2552 0.7500; 0.2668 0.9903 0.2513; 0.2366 0.7553 0.0003; 0.2344 0.7575 0.4995; 0.2355 0.2622 0.0020", "Zr": "0.0172 0.7562 0.7468; 0.9862 0.4901 0.0027; 0.0156 0.2601 0.2542; 0.7619 0.9913 0.7461; 0.7664 0.9899 0.2532; 0.7342 0.7613 0.0051; 0.7657 0.4923 0.2501; 0.7327 0.2604 0.0004; 0.4833 0.9924 0.0021; 0.4834 0.9891 0.5007; 0.5148 0.2581 0.2502; 0.2654 0.9899 0.7509; 0.2669 0.4909 0.7498; 0.2671 0.4927 0.2522; 0.2346 0.2558 0.5002", "O": "0.8633 0.8549 0.8713; 0.8833 0.8532 0.6225; 0.8685 0.8536 0.3760; 0.8801 0.8504 0.1297; 0.9393 0.5913 0.8223; 0.8240 0.5925 0.5542; 0.9384 0.5869 0.3138; 0.8153 0.5879 0.0654; 0.8733 0.3473 0.8776; 0.8856 0.3515 0.6192; 0.8653 0.3555 0.3754; 0.8837 0.3572 0.1273; 0.9282 0.0909 0.8008; 0.8132 0.0843 0.5593; 0.9358 0.0881 0.3190; 0.8114 0.0937 0.0750; 0.6135 0.8984 0.8756; 0.6314 0.8883 0.6246; 0.6159 0.8913 0.3762; 0.6321 0.8955 0.1276; 0.6793 0.6705 0.8276; 0.5754 0.6493 0.5797; 0.6845 0.6619 0.3192; 0.5663 0.6587 0.0737; 0.6080 0.3874 0.8783; 0.6273 0.3831 0.6193; 0.6162 0.3938 0.3745; 0.6328 0.3955 0.1249; 0.6815 0.1602 0.8186; 0.5671 0.1532 0.5725; 0.6824 0.1593 0.3205; 0.5642 0.1606 0.0706; 0.3674 0.8535 0.8752; 0.3833 0.8519 0.6244; 0.3655 0.8539 0.3742; 0.3852 0.8554 0.1253; 0.4362 0.5892 0.8220; 0.3198 0.5898 0.5685; 0.4361 0.5909 0.3228; 0.3188 0.5903 0.0713; 0.3647 0.3543 0.8742; 0.3839 0.3537 0.6244; 0.3670 0.3559 0.3750; 0.3840 0.3563 0.1240; 0.4295 0.0902 0.8206; 0.3164 0.0883 0.5719; 0.4334 0.0885 0.3205; 0.3132 0.0906 0.0720; 0.1230 0.8845 0.8700; 0.1339 0.8929 0.6223; 0.1163 0.8936 0.3752; 0.1415 0.8868 0.1290; 0.1867 0.6562 0.8212; 0.0707 0.6561 0.5694; 0.1844 0.6597 0.3219; 0.0678 0.6610 0.0697; 0.1186 0.3924 0.8756; 0.1334 0.3922 0.6252; 0.1178 0.3937 0.3762; 0.1363 0.3986 0.1264; 0.1750 0.1522 0.8298; 0.0672 0.1577 0.5699; 0.1845 0.1581 0.3213; 0.0692 0.1730 0.0765"}}, "notes_on_the_results": {"doubts": ["The methods disagree widely on the tetragonal phase's mean static permittivity: from 43.9 to 77.8."]}, "run_times": ["one phase's search with PET-MAD, and its r²SCAN+rVV10 relaxations in our DFT code, 6 runs (96 atoms): 213 to 394 s each on 4 vCPUs (AMD EPYC).", "r²SCAN+rVV10 relaxations and responses to fields and strains, for 3 phases, in our DFT code (96 atoms): 2,882 s on 16 vCPUs (AMD EPYC).", "the phases relaxed again in r²SCAN, in our DFT code, with steps from PET-MAD (96 atoms): 232 s on 4 vCPUs (AMD EPYC).", "r²SCAN relaxations and responses to fields and strains, for 3 phases, in our DFT code (96 atoms): 3,079 s on 8 vCPUs (AMD EPYC).", "the phases relaxed again in PBEsol, in our DFT code, with steps from PET-MAD (96 atoms): 164 s on 4 vCPUs (AMD EPYC).", "PBEsol relaxations and responses to fields and strains, for 3 phases, in our DFT code (96 atoms): 2,183 s on 8 vCPUs (AMD EPYC).", "the phases relaxed again in LDA, in our DFT code, with steps from PET-MAD (96 atoms): 189 s on 4 vCPUs (AMD EPYC).", "LDA relaxations and responses to fields and strains, for 3 phases, in our DFT code (96 atoms): 2,070 s on 8 vCPUs (AMD EPYC).", "HSE06 relaxations and responses to fields and strains, for 3 phases, in our DFT code (96 atoms): 479 s on one H200."]}